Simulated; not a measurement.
{"material": "amorphous Y₀.₆Be₀.₄O₁.₃ on 4H-SiC", "family": "amorphous insulators on GaN and silicon carbide", "design": {"channel": "4H-SiC", "host": "Y", "guest": "Be", "share": 0.4, "nitrogen": 0}, "what": "one cell of amorphous Y₀.₆Be₀.₄O₁.₃", "formula": "Be20Y30O65", "method": "Quenched from the melt with the learned potential PET-MAD, which also gave the vibrations, and relaxed with its cell in r²SCAN (our DFT code). The gap with vibrations is from one snapshot, so its difference from the gap at rest is noisy. A gap is at Γ. It passes over one filled level for every 20 anions, and up to as many empty ones that are spread over fewer than ten atoms. The optical permittivity is from r²SCAN in VASP.", "check_against_measurements": {"summary": "Barriers for holes were compared with 18 photoemission values from three groups, mostly of simple oxides on GaN. A change of insulator within one group's values was 0.63 eV off, against 1.03 eV for predicting no change, but among the metal oxides alone it was hardly better than predicting no change. Barriers for electrons failed the same check (1.6 eV off, no better than no change), and oxynitrides, the interface's own dipole and the other properties are unchecked.", "properties": {"barrier for holes": {"bar": "missed, with an error in a change of 0.63 eV, where 0.5 was allowed and predicting no change gives 1.03", "least_change_taken_as_resolved": "0.65 eV"}}, "failed": {"barrier for electrons": "an error in a change of 1.63 eV, against a bar of 0.50 and 1.60 for predicting no change"}}, "known_limit": "Against 12 measured cases on GaN and SiC, ten of this method's conduction edges were within about 0.8 eV, as often high as low. MgO's was about 3 eV too low, and that of an oxide of Al and Ti 1.5 eV too high. So a change in the barrier for electrons between insulators was no better than predicting none.", "caveats": ["By our own rule, a cell is partly crystallised if its cations' strongest Bragg peak is over half a perfect crystal's. Glassy ones have 0.15 to 0.4 of it, and some lie between.", "The hybrid's gaps of these glasses can miss those of real films by about 2 eV either way. Silica's is 9.9 eV against a measured 8.9 (Afanas'ev and Stesmans, 2000), and MgO's barriers on GaN are 2.3 eV for holes and 0.1 for electrons, against a measured 1.2 and 2.8 (Supardan and colleagues, 2019)."], "quench_ps": 14.7, "partly_crystallised": false, "density_g_cm3": 4.426, "optical_permittivity_zz": 3.506, "gap_ev": {"r2scan": 4.497, "hse06": 5.5, "dielectric_dependent_pbe0": 6.555, "dielectric_dependent_pbe0_with_vibrations": 6.358}, "cations": {"Be": {"anions_around": 3.4, "median_bond_angstrom": 1.576}, "Y": {"anions_around": 6.333, "median_bond_angstrom": 2.297}}, "largest_force_left_ev_angstrom": 0.056, "structure_from_learned_potential": {"lattice_angstrom": [[11.347, 0.0, 0.0], [0.0, 11.347, 0.0], [0.0, 0.0, 11.347]], "sites_fractional": [["O", 0.272, 0.5286, 0.2764], ["O", 0.0664, 0.2279, 0.1797], ["O", 0.5725, 0.3753, 0.509], ["O", 0.2945, 0.129, 0.0316], ["Be", 0.1065, 0.2223, 0.7768], ["O", 0.3744, 0.3056, 0.6405], ["O", 0.2545, 0.7052, 0.8915], ["Be", 0.0858, 0.8823, 0.0679], ["Y", 0.027, 0.4454, 0.8731], ["Be", 0.437, 0.8822, 0.5216], ["O", 0.8783, 0.7091, 0.2928], ["Be", 0.7489, 0.2861, 0.7763], ["Y", 0.9398, 0.3156, 0.3094], ["Y", 0.9904, 0.8769, 0.2844], ["Be", 0.9159, 0.1026, 0.7186], ["O", 0.6328, 0.6762, 0.6791], ["Be", 0.3778, 0.4196, 0.3037], ["Y", 0.8826, 0.8661, 0.9128], ["Be", 0.5164, 0.9148, 0.1443], ["Be", 0.6765, 0.7174, 0.5624], ["O", 0.1277, 0.445, 0.4557], ["O", 0.5096, 0.9939, 0.5449], ["O", 0.2541, 0.0019, 0.5894], ["O", 0.0886, 0.3394, 0.7004], ["Y", 0.397, 0.1146, 0.6722], ["Y", 0.2307, 0.4447, 0.6323], ["O", 0.4181, 0.7828, 0.6112], ["O", 0.9687, 0.812, 0.0868], ["O", 0.2118, 0.1149, 0.3376], ["O", 0.3144, 0.3009, 0.2513], ["O", 0.3863, 0.8988, 0.1864], ["Be", 0.4294, 0.3247, 0.5084], ["O", 0.7787, 0.7149, 0.9731], ["Y", 0.7213, 0.802, 0.3447], ["Y", 0.9077, 0.6208, 0.1031], ["O", 0.2759, 0.6155, 0.5124], ["Y", 0.3844, 0.5583, 0.9325], ["Y", 0.7125, 0.3647, 0.0554], ["O", 0.7642, 0.299, 0.2403], ["O", 0.512, 0.0359, 0.312], ["O", 0.3716, 0.8539, 0.4022], ["O", 0.5865, 0.1958, 0.6652], ["O", 0.3675, 0.4326, 0.4468], ["O", 0.7031, 0.2542, 0.897], ["Be", 0.3168, 0.2015, 0.3462], ["Y", 0.4673, 0.5954, 0.5699], ["O", 0.9969, 0.662, 0.5631], ["Y", 0.1701, 0.413, 0.1546], ["O", 0.8253, 0.0371, 0.9933], ["O", 0.9115, 0.7228, 0.7723], ["Y", 0.5031, 0.8231, 0.7827], ["Y", 0.0, 0.1177, 0.0231], ["Y", 0.6962, 0.0323, 0.6211], ["Y", 0.1724, 0.9756, 0.7672], ["O", 0.2884, 0.4018, 0.0078], ["Y", 0.6701, 0.4628, 0.3584], ["O", 0.5348, 0.4306, 0.0058], ["O", 0.0919, 0.5796, 0.0199], ["O", 0.0474, 0.1127, 0.6979], ["O", 0.1333, 0.742, 0.339], ["Be", 0.1399, 0.116, 0.2234], ["Be", 0.25, 0.51, 0.4165], ["O", 0.0811, 0.9506, 0.9412], ["Be", 0.9931, 0.6165, 0.6962], ["O", 0.2359, 0.167, 0.7983], ["O", 0.7436, 0.8364, 0.5392], ["O", 0.1391, 0.8015, 0.7005], ["O", 0.1969, 0.7923, 0.087], ["O", 0.8182, 0.9686, 0.3083], ["O", 0.8539, 0.4488, 0.4338], ["O", 0.3568, 0.9544, 0.8201], ["Y", 0.2104, 0.7992, 0.5187], ["O", 0.5037, 0.4236, 0.2448], ["Be", 0.5285, 0.5123, 0.1431], ["Y", 0.3021, 0.722, 0.2414], ["Y", 0.5216, 0.3505, 0.7749], ["Y", 0.6903, 0.111, 0.2664], ["O", 0.4417, 0.6254, 0.12], ["O", 0.8689, 0.9762, 0.7275], ["Be", 0.5138, 0.095, 0.4378], ["Y", 0.1078, 0.0985, 0.5031], ["O", 0.0353, 0.2526, 0.9005], ["Be", 0.1783, 0.6963, 0.778], ["O", 0.8284, 0.205, 0.6969], ["Be", 0.1697, 0.6894, 0.9987], ["O", 0.963, 0.2169, 0.4668], ["O", 0.6743, 0.5515, 0.1633], ["O", 0.451, 0.2005, 0.8815], ["Be", 0.615, 0.2522, 0.5432], ["Y", 0.6341, 0.0806, 0.9396], ["O", 0.5988, 0.1791, 0.1064], ["Be", 0.3176, 0.1723, 0.9037], ["O", 0.1253, 0.576, 0.75], ["O", 0.0383, 0.9229, 0.476], ["Y", 0.0075, 0.5869, 0.392], ["O", 0.6312, 0.6467, 0.449], ["O", 0.5203, 0.9192, 0.008], ["Y", 0.3182, 0.9414, 0.0113], ["O", 0.7037, 0.4088, 0.736], ["Y", 0.9159, 0.3553, 0.5985], ["O", 0.9145, 0.504, 0.7253], ["O", 0.5356, 0.6742, 0.894], ["O", 0.9941, 0.4809, 0.2203], ["Y", 0.9278, 0.8311, 0.6117], ["Y", 0.7588, 0.5888, 0.8082], ["Be", 0.414, 0.9443, 0.3103], ["O", 0.0932, 0.9981, 0.1649], ["O", 0.652, 0.1549, 0.4538], ["O", 0.8536, 0.4761, 0.9713], ["Y", 0.4266, 0.2751, 0.0873], ["O", 0.6149, 0.8468, 0.2012], ["O", 0.6266, 0.9654, 0.7816], ["O", 0.4056, 0.5137, 0.7382], ["O", 0.4113, 0.1945, 0.4482], ["Y", 0.61, 0.7165, 0.0601]]}, "structure_after_r2scan": {"lattice_angstrom": [[11.319, 0.219, -0.258], [0.219, 11.178, 0.027], [-0.258, 0.027, 11.537]], "sites_fractional": [["O", 0.2737, 0.5303, 0.2745], ["O", 0.0649, 0.2345, 0.1723], ["O", 0.5801, 0.3733, 0.5112], ["O", 0.2986, 0.1224, 0.0229], ["Be", 0.1104, 0.2238, 0.7679], ["O", 0.3765, 0.3133, 0.6357], ["O", 0.2386, 0.7161, 0.8948], ["Be", 0.0846, 0.8864, 0.0664], ["Y", 0.0318, 0.4429, 0.8742], ["Be", 0.4386, 0.879, 0.5229], ["O", 0.8787, 0.7136, 0.2865], ["Be", 0.7477, 0.2911, 0.7801], ["Y", 0.9438, 0.3212, 0.3069], ["Y", 0.9876, 0.8782, 0.2769], ["Be", 0.9203, 0.1104, 0.7136], ["O", 0.6323, 0.6784, 0.6769], ["Be", 0.3817, 0.4188, 0.2996], ["Y", 0.8689, 0.8702, 0.9042], ["Be", 0.5149, 0.912, 0.1482], ["Be", 0.6776, 0.7171, 0.5624], ["O", 0.1367, 0.4421, 0.4497], ["O", 0.5116, 0.9875, 0.5567], ["O", 0.2543, 0.9994, 0.5899], ["O", 0.0915, 0.3442, 0.6951], ["Y", 0.3929, 0.1185, 0.6655], ["Y", 0.228, 0.453, 0.6336], ["O", 0.4153, 0.7795, 0.6093], ["O", 0.9686, 0.8156, 0.0788], ["O", 0.2078, 0.1198, 0.3384], ["O", 0.3185, 0.2973, 0.2492], ["O", 0.3855, 0.9057, 0.1879], ["Be", 0.433, 0.325, 0.5082], ["O", 0.7732, 0.7166, 0.9697], ["Y", 0.7225, 0.8043, 0.35], ["Y", 0.9095, 0.6239, 0.0997], ["O", 0.2771, 0.612, 0.5136], ["Y", 0.3761, 0.5623, 0.9317], ["Y", 0.7122, 0.3642, 0.0567], ["O", 0.7639, 0.3021, 0.2444], ["O", 0.5188, 0.0303, 0.3237], ["O", 0.3745, 0.855, 0.4019], ["O", 0.5854, 0.1923, 0.6733], ["O", 0.3788, 0.4337, 0.4381], ["O", 0.701, 0.2539, 0.8971], ["Be", 0.316, 0.2013, 0.3481], ["Y", 0.4732, 0.5869, 0.5746], ["O", 0.9824, 0.6477, 0.5656], ["Y", 0.1688, 0.418, 0.1539], ["O", 0.8291, 0.0425, 0.9901], ["O", 0.9109, 0.7225, 0.7718], ["Y", 0.5093, 0.8221, 0.7771], ["Y", 0.002, 0.1214, 0.0154], ["Y", 0.6976, 0.0255, 0.6355], ["Y", 0.1733, 0.9752, 0.7655], ["O", 0.2803, 0.4049, 0.0048], ["Y", 0.6684, 0.4637, 0.3564], ["O", 0.5278, 0.4277, 0.0044], ["O", 0.0895, 0.5803, 0.0213], ["O", 0.0496, 0.1178, 0.6866], ["O", 0.1349, 0.7433, 0.3396], ["Be", 0.1365, 0.1186, 0.2221], ["Be", 0.2564, 0.508, 0.4146], ["O", 0.0892, 0.9538, 0.94], ["Be", 0.9823, 0.6113, 0.7], ["O", 0.2415, 0.1668, 0.7897], ["O", 0.7448, 0.8359, 0.5435], ["O", 0.1346, 0.8023, 0.6905], ["O", 0.1959, 0.7913, 0.0922], ["O", 0.8139, 0.9697, 0.3062], ["O", 0.8566, 0.4543, 0.4278], ["O", 0.3617, 0.9528, 0.82], ["Y", 0.217, 0.8021, 0.5162], ["O", 0.5034, 0.422, 0.2393], ["Be", 0.5254, 0.5111, 0.1388], ["Y", 0.3042, 0.724, 0.2434], ["Y", 0.5184, 0.3489, 0.786], ["Y", 0.6884, 0.1193, 0.2793], ["O", 0.4371, 0.6281, 0.114], ["O", 0.8797, 0.9812, 0.724], ["Be", 0.5185, 0.0895, 0.4477], ["Y", 0.1054, 0.0959, 0.4978], ["O", 0.0401, 0.2481, 0.8878], ["Be", 0.1667, 0.7, 0.7789], ["O", 0.8282, 0.2158, 0.6965], ["Be", 0.1608, 0.6934, 0.0013], ["O", 0.9599, 0.2201, 0.4624], ["O", 0.6704, 0.5457, 0.1593], ["O", 0.4545, 0.1949, 0.8841], ["Be", 0.6196, 0.2487, 0.5545], ["Y", 0.6319, 0.08, 0.946], ["O", 0.601, 0.1781, 0.1104], ["Be", 0.3238, 0.1614, 0.8979], ["O", 0.1198, 0.5763, 0.7546], ["O", 0.0365, 0.9204, 0.4716], ["Y", 0.0097, 0.5903, 0.3922], ["O", 0.6311, 0.6468, 0.4506], ["O", 0.5222, 0.9177, 0.0157], ["Y", 0.3178, 0.93, 0.0077], ["O", 0.6892, 0.4161, 0.7469], ["Y", 0.9178, 0.3579, 0.5943], ["O", 0.9078, 0.4985, 0.7304], ["O", 0.5279, 0.6738, 0.892], ["O", 0.9974, 0.4869, 0.2228], ["Y", 0.936, 0.8294, 0.611], ["Y", 0.7563, 0.5885, 0.8116], ["Be", 0.4184, 0.9434, 0.312], ["O", 0.089, 0.0011, 0.1642], ["O", 0.6538, 0.1467, 0.4687], ["O", 0.8566, 0.4712, 0.9751], ["Y", 0.4225, 0.2727, 0.085], ["O", 0.6077, 0.8313, 0.2081], ["O", 0.6532, 0.946, 0.8007], ["O", 0.4004, 0.5174, 0.7419], ["O", 0.4112, 0.1909, 0.454], ["Y", 0.6074, 0.7152, 0.0579]]}, "run_times": ["r²SCAN and HSE06 on the channel's crystal in our DFT code (8 atoms): 8 s on 16 vCPUs (Intel Xeon).", "melt, quench and vibrations of the glass with PET-MAD, 6 runs (115 atoms): 3,031 to 3,134 s each on 4 vCPUs (AMD EPYC).", "r²SCAN relaxation of the glass in our DFT code, 6 runs (115 atoms): 94 to 575 s each on 16 vCPUs (AMD EPYC, Intel Xeon).", "levels of the glass in our DFT code, once with HSE06 and twice with dielectric-dependent PBE0, 6 runs (115 atoms): 187 to 398 s each on 16 vCPUs (AMD EPYC, Intel Xeon).", "melt and quench of the insulator on the channel with PET-MAD, 10 runs (288 atoms): 1,292 to 1,453 s each on 16 vCPUs (AMD EPYC).", "r²SCAN relaxation of the stack in our DFT code, 10 runs (384 atoms): 133 to 909 s each on 16 vCPUs (AMD EPYC, Intel Xeon)."]}